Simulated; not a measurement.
{"formula": "BaSrFe4O8", "space_group": "P-31m", "property": "phonon spectrum", "method": {"name": "harmonic phonons by finite displacements in r²SCAN+U", "program": "The DFT code for the forces and phonopy 4.13 for the interpolation, with our own scripts for the force constants and sums", "known_error": "In our tests of r²SCAN on magnetic insulators, mostly with a U, the highest optical frequency at Γ, without any longitudinal shift, was typically 1% from the measured one and at worst 35% (17 crystals), and the entropy, which lacks the spins' part, up to 22% too low (4)."}, "notes": ["The force constants are from frozen waves at 4 distinct wavevectors, on a superlattice that is at least 10 Å across.", "The LO–TO splitting is from Born charges and ε∞ found by perturbation theory with PBEsol+U, on the crystal as relaxed in PBEsol+U, with a U of 3.5 eV on Fe, so the longitudinal modes and the highest frequency are less sure than the rest.", "The optical frequencies at Γ are without the shift of the longitudinal modes.", "The sums over the modes are given whether or not the crystal survives to each temperature, and leave out anharmonicity, thermal expansion and the spins' part.", "An instability between the calculated wavevectors could be missed, as could a weak one to a uniform strain.", "The Debye temperature is that of a Debye spectrum with the same mean frequency, and can lie far from the usual one, which rests on the sound waves.", "The dispersion's lines are in the reciprocal axes of the conventional cell, and run from Γ up to the wave that doubles the primitive cell. A point with * is interpolated, which is least sure for the lowest branches, and can make a real mode imaginary. At ζ = 0 the longitudinal modes have their shift for that direction.", "The remaining notes are on the crystal's structure and ground state.", "In our tests on oxides, the gap in r²SCAN with a U missed measured ones by 0.5 eV on average, and was about as often too wide as too narrow.", "r²SCAN+U can choose the wrong magnetic order, or give one to a crystal that really has none."], "caution": "The crystal's structure or ground state is in some doubt; see the notes after the results.", "structure": {"cell": {"a": 5.457, "c": 8.084}, "sites": [["Ba", "1a", 0, 0, 0], ["Sr", "1b", 0, 0, 0.5], ["Fe", "4h", "1/3", "2/3", 0.2283], ["O", "2c", "1/3", "2/3", 0], ["O", "6k", 0.3389, 0, 0.2902]], "relaxed_in": "r²SCAN+U (U = 2.5 eV on Fe)", "starting_structure": "a measured one from the Crystallography Open Database"}, "values": {"has_imaginary_modes": false, "highest_frequency_cm-1": 841, "optical_frequencies_at_gamma_cm-1": [53, 53, 83, 83, 94, 119, 119, 131, 131, 144, 175, 175, 187, 240, 240, 242, 243, 243, 244, 267, 267, 303, 310, 310, 349, 483, 512, 512, 522, 522, 561, 606, 606, 607, 607, 625, 677, 770, 813], "highest_longitudinal_frequency_at_gamma_cm-1": 832, "frequencies_at_zone_boundary_cm-1": {"A": [40, 40, 63, 63, 74, 74, 79, 106, 106, 115, 133, 133, 152, 157, 183, 183, 230, 230, 250, 250, 264, 264, 264, 283, 299, 311, 311, 338, 514, 514, 521, 521, 553, 560, 606, 606, 607, 607, 626, 674, 770, 841], "M": [53, 63, 74, 79, 88, 92, 99, 109, 116, 128, 149, 158, 161, 176, 180, 185, 197, 198, 199, 221, 242, 247, 263, 264, 302, 320, 329, 347, 487, 501, 507, 519, 536, 592, 601, 601, 625, 630, 691, 696, 782, 795], "L": [53, 63, 67, 78, 89, 97, 104, 111, 115, 118, 132, 146, 163, 176, 178, 189, 202, 204, 209, 211, 244, 265, 266, 267, 301, 319, 320, 344, 483, 503, 511, 515, 540, 586, 601, 601, 628, 635, 680, 687, 785, 801]}, "dispersion_cm-1": {"(ζ, 0, 0)": {"ζ = 0": [0, 0, 0, 53, 75, 83, 83, 94, 119, 120, 131, 144, 153, 175, 175, 187, 240, 242, 243, 243, 244, 254, 267, 267, 303, 310, 310, 349, 483, 512, 522, 522, 533, 561, 606, 607, 607, 625, 677, 693, 770, 813], "ζ = 1/4*": [42, 50, 61, 70, 87, 88, 102, 110, 119, 122, 131, 146, 148, 161, 176, 199, 209, 220, 221, 224, 250, 262, 262, 269, 301, 316, 321, 347, 485, 510, 514, 521, 530, 579, 603, 604, 617, 627, 684, 694, 774, 806], "ζ = 1/2": [53, 63, 74, 79, 88, 92, 99, 109, 116, 128, 149, 158, 161, 176, 180, 185, 197, 198, 199, 221, 242, 247, 263, 264, 302, 320, 329, 347, 487, 501, 507, 519, 536, 592, 601, 601, 625, 630, 691, 696, 782, 795]}, "(ζ, ζ, 0)": {"ζ = 0": [0, 0, 0, 53, 75, 83, 83, 94, 119, 120, 131, 144, 153, 175, 175, 187, 240, 242, 243, 243, 244, 254, 267, 267, 303, 310, 310, 349, 483, 512, 522, 522, 533, 561, 606, 607, 607, 625, 677, 693, 770, 813], "ζ = 1/3*": [56, 56, 75, 78, 80, 80, 99, 99, 129, 137, 150, 150, 169, 176, 176, 184, 189, 189, 203, 233, 239, 239, 276, 277, 277, 328, 328, 345, 494, 494, 507, 507, 541, 596, 600, 606, 629, 629, 693, 693, 788, 788], "ζ = 1/2": [53, 63, 74, 79, 88, 92, 99, 109, 116, 128, 149, 158, 161, 176, 180, 185, 197, 198, 199, 221, 242, 247, 263, 264, 302, 320, 329, 347, 487, 501, 507, 519, 536, 592, 601, 601, 625, 630, 691, 696, 782, 795]}, "(0, 0, ζ)": {"ζ = 0": [0, 0, 0, 53, 53, 83, 83, 106, 119, 119, 131, 131, 144, 175, 175, 206, 240, 240, 242, 243, 243, 267, 267, 267, 303, 310, 310, 349, 512, 512, 522, 522, 547, 561, 606, 606, 607, 607, 625, 677, 770, 832], "ζ = 1/4*": [28, 28, 53, 56, 56, 78, 78, 108, 117, 117, 129, 129, 148, 180, 180, 181, 233, 233, 248, 248, 257, 266, 266, 274, 301, 311, 311, 344, 513, 513, 521, 521, 550, 560, 606, 606, 607, 607, 625, 675, 770, 837], "ζ = 1/2": [40, 40, 63, 63, 74, 74, 79, 106, 106, 115, 133, 133, 152, 157, 183, 183, 230, 230, 250, 250, 264, 264, 264, 283, 299, 311, 311, 338, 514, 514, 521, 521, 553, 560, 606, 606, 607, 607, 626, 674, 770, 841]}}, "density_of_states": {"bin_width_cm-1": 50, "percent_of_modes": [2, 14, 13, 12, 9, 10, 8, 0, 0, 2, 9, 3, 9, 5, 0, 3, 2]}, "mean_frequency_cm-1": 323, "mean_frequency_by_element_cm-1": {"Ba": 72, "Sr": 137, "Fe": 279, "O": 400}, "debye_temperature_of_the_mean_frequency_K": 620, "widest_gap_cm-1": 134, "branch_groups": [{"branches": 25, "range_cm-1": [0, 303], "kinetic_energy_percent": {"O": 44, "Fe": 33, "Ba": 12, "Sr": 12}}, {"branches": 2, "range_cm-1": [310, 329], "kinetic_energy_percent": {"Fe": 54, "O": 45}}, {"branches": 1, "range_cm-1": [338, 349], "kinetic_energy_percent": {"O": 62, "Fe": 37}}, {"branches": 12, "range_cm-1": [483, 696], "kinetic_energy_percent": {"O": 81, "Fe": 19}}, {"branches": 2, "range_cm-1": [770, 841], "kinetic_energy_percent": {"O": 93}}], "zero_point_energy_meV_per_atom": 60.1, "vibrational_free_energy_meV_per_atom": {"50 K": 60, "100 K": 57, "200 K": 44, "298 K": 24, "600 K": -77, "1000 K": -266}, "vibrational_entropy_J_per_K_mol_atoms": {"50 K": 2.4, "100 K": 7.5, "200 K": 16.7, "298 K": 23.9, "600 K": 39.1, "1000 K": 51.3}, "isochoric_heat_capacity_J_per_K_mol_atoms": {"50 K": 4.7, "100 K": 10.1, "200 K": 16.4, "298 K": 19.7, "600 K": 23.3, "1000 K": 24.3}, "isochoric_specific_heat_at_298_K_J_per_g_K": 0.479, "mean_on_site_force_constant_N_per_m": {"Ba": 55, "Sr": 115, "Fe": 355, "O": 200}, "rms_displacement_along_one_axis_at_298_K_Å": {"Ba": 0.119, "Sr": 0.088, "Fe": 0.082, "O": 0.115}, "rms_displacement_along_one_axis_at_0_K_Å": {"Ba": 0.044, "Sr": 0.041, "Fe": 0.041, "O": 0.065}, "rms_displacement_by_axis_at_298_K_Å": {"Ba": {"c": 0.097, "perpendicular to c": 0.129}, "Sr": {"c": 0.074, "perpendicular to c": 0.094}, "Fe": {"c": 0.085, "perpendicular to c": 0.08}, "O": {"c": 0.115, "perpendicular to c": 0.115}}}, "ground_state": {"method": "r²SCAN+U", "program": "dft", "energy_above_hull_meV_per_atom": 0, "magnetic_order": "antiferromagnetic"}, "notes_on_the_results": {"notes": ["The zone's boundary is listed only where a wave doubles the cell. The softest mode there has 78% of its kinetic energy on Ba and 15% on Fe, and moves the atoms mostly perpendicular to c. Ba moves furthest.", "The forces are those of its calculated antiferromagnetic order at 0 K.", "The remaining notes are on the crystal's structure and ground state.", "Learned potentials relaxed some other structures of this formula and put them higher, and DFT didn't calculate them, so one may still be lower."]}, "run_times": {"this_property": ["r²SCAN+U single point (14 atoms, 96 k-points, spin-polarised): 33 s on 4 vCPUs (AMD EPYC).", "r²SCAN+U single point, 44 runs (spin-polarised): from 15 s (14 atoms, 96 k-points) to 72 s (28 atoms, 48 k-points) on 16 vCPUs (AMD EPYC), summing to 28 min.", "PBEsol+U single point (14 atoms, 48 k-points, spin-polarised): 11 s on 4 vCPUs (AMD EPYC).", "PBEsol+U single point (14 atoms, 245 k-points, spin-polarised): 9 s on 16 vCPUs (AMD EPYC).", "PBEsol+U relaxation (14 atoms, 48 k-points, spin-polarised, 6 steps): 22 s on 4 vCPUs (AMD EPYC).", "PBEsol+U single point with band energies, 2 runs (14 atoms, 245 k-points, spin-polarised): 14 s (bands at 41 k-points) and 15 s (bands at 74 k-points) on 16 vCPUs (AMD EPYC).", "PBEsol+U DFPT permittivity and Born charges with their ground state (14 atoms, 81 k-points, spin-polarised): 1.7 min on 16 vCPUs (AMD EPYC).", "phonopy, phonon spectrum and thermal properties from given force constants (14 atoms): 4 s on 4 vCPUs (AMD EPYC).", "phonopy, phonon density of states from given force constants (14 atoms): 3 s on 4 vCPUs (AMD EPYC).", "phonopy, phonon dispersion from given force constants (14 atoms): 2 s on 4 vCPUs (AMD EPYC).", "Together these used 8.1 vCPU-hours."]}}